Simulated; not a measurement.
{"formula": "Cs2MoCl4F2", "space_group": "C2/m", "property": "effective masses", "method": {"name": "r²SCAN+U+rVV10 without spin–orbit coupling or phonons, as the bare bands' conductivity masses, averaged over each edge's carriers at 300 K", "program": "The DFT code and BoltzTraP2 26.3.1"}, "notes": ["A carrier's mass is the harmonic mean over directions.", "The distance to the next band is the least at one k-point, among the states within 0.1 eV of the edge.", "The moments are held in their order, which a real crystal may have lost at 300 K. Another order, even of nearly the same energy, can halve or double a heavy mass.", "Values are capped at 50 mₑ. A heavier mass is only rough, and the interpolation's noise can make it far too light.", "These masses can depend strongly on the U, and with the same U two codes differed by a quarter in one of our tests. Real carriers in such a crystal may hop as small polarons, which are left out.", "The remaining notes are on the crystal's structure and ground state.", "r²SCAN+U+rVV10 can choose the wrong magnetic order, or give one to a crystal that really has none."], "caution": "Some of these results are doubtful; see the notes after them.", "values": {"electron_mass_mₑ": "over 50", "electron_masses_by_direction_mₑ": {"along b": "over 50", "at 3° from a": "over 50", "at 3° from the normal to the ab plane": "over 50"}, "electron_density_of_states_mass_mₑ": 17, "effective_density_of_conduction_states_at_300_K_per_cm3": 1.8e+21, "distance_to_the_next_conduction_band_of_its_spin_eV": 1.06, "hole_mass_mₑ": 19, "hole_masses_by_direction_mₑ": {"along b": 12, "along a": 13, "normal to the ab plane": "over 50"}, "hole_density_of_states_mass_mₑ": 9.9, "effective_density_of_valence_states_at_300_K_per_cm3": 7.8e+20, "distance_to_the_next_valence_band_of_its_spin_eV": 0.21}, "structure": {"cell": {"a": 9.839, "b": 10.324, "c": 6.943, "beta": 134.39}, "sites": [["Cs", "4g", 0, 0.2821, 0], ["Mo", "2c", 0, 0, 0.5], ["Cl", "4h", 0, 0.2365, 0.5], ["Cl", "4i", 0.1937, 0, 0.9756], ["F", "4i", 0.2294, 0, 0.5744]], "relaxed_in": "r²SCAN+U+rVV10 (U = 2.7 eV on Mo)", "starting_structure": "a calculated one, made by putting other elements into a structure from the Materials Project or the Crystallography Open Database and relaxing it with the learned potential PET-OMat"}, "ground_state": {"method": "r²SCAN+U+rVV10", "program": "dft", "energy_above_hull_meV_per_atom": 14, "magnetic_order": "antiferromagnetic"}, "notes_on_the_results": {"notes": ["Electrons: 75 mₑ along b, 81 at 3° from a and 1200 at 3° from the normal to the ab plane, with a harmonic mean of 110. Their density-of-states mass, with all bands and valleys, is 17.0 mₑ. At the edge's own wavevector, the next band of its spin lies 1.08 eV higher. Among the states within 0.1 eV of the edge, that vertical distance falls to about 1.06 eV.", "Holes: 11.9 mₑ along b, 13.1 along a and 880 normal to the ab plane, with a harmonic mean of 18.6. Their density-of-states mass, with all bands and valleys, is 9.91 mₑ. At the edge's own wavevector, the next band of its spin lies 0.43 eV lower. Among the states within 0.1 eV of the edge, that vertical distance falls to about 0.21 eV.", "The magnetic cell is twice as large as the crystal's primitive cell. That folds the bands, so the next band can be the same one, brought from another wavevector.", "The remaining notes are on the crystal's structure and ground state.", "The gap in r²SCAN+U+rVV10 may be too narrow, but a U on Mo or W can also open a gap in a crystal that is really a metal."], "on_the_method": {"known_error": "We have no test on magnets or on bands as narrow as its electrons' and holes', whose masses depend strongly on the functional and the U, and whose real carriers often hop as small polarons."}}, "run_times": {"this_property": ["r²SCAN+U+rVV10 single point with band energies, 4 runs (18 atoms, 72 k-points, spin-polarised): from 38 s (bands at 33 k-points) to 1.9 min (bands at 320 k-points) on 16 vCPUs, summing to 4.4 min.", "BoltzTraP2, band interpolation and Boltzmann transport (18 atoms, 6 bands, 47 irreducible k-points): 3 s on 4 vCPUs (Intel Xeon).", "Together these used 71 vCPU-minutes."]}}